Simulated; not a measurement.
{"formula": "Sc2NiRh3", "space_group": "R-3m", "property": "optical response and colour of a metal", "method": {"name": "r²SCAN", "program": "dft", "known_error": "In our tests on 21 metals, its reflectance near 633 nm missed the measured one by 4 percentage points in the median, but by 19 to 28 in copper, TiN and AuAl₂, and in an earlier test by 38 in VN."}, "notes": ["The spectrum is that of independent particles, without local fields or spin–orbit coupling. The free electrons' damping isn't calculated, but taken as 0.1 eV. The transitions between bands are smeared by 0.1 eV, and their lifetimes, which would smooth peaks and dips, are left out.", "A reflectance is a flat surface's at normal incidence, and the colour is that of its mirror reflection in daylight. They and ε are means over polarisations. The film is free-standing and has that mean ε, and the sunlight is AM1.5G. The sphere is far smaller than the wavelength, and a value for a range is a mean over photon energy.", "The lowest plasmon is taken as the first energy at which ε₁ rises through zero with an ε₂ under 2, or under 5 if that zero is sharp. The strongest peak of energy loss can lie far higher. Over 8 eV ε₁ often grazes zero, so the plasmon can be many eV wide, and another zero could have counted. Its energy hasn't been tested against measurement."], "structure": {"cell": {"a": 5.2, "c": 11.877}, "sites": [["Sc", "6c", 0, 0, 0.3724], ["Ni", "3a", 0, 0, 0], ["Rh", "9d", 0.5, 0, 0.5]], "relaxed_in": "r²SCAN", "starting_structure": "a guess, made by putting other elements into a known structure and scaling its cell"}, "values": {"unscreened_plasma_energy_of_free_electrons_eV": 3.62, "polarisation_of_plasmon_and_onset": "none, as they are those of the mean ε", "lowest_plasmon_eV": 9.77, "interband_onset_eV": null, "reflectance_percent": {"450 nm": 66, "550 nm": 67, "633 nm": 68, "650 nm": 67}, "permittivity_at_633_nm": {"ε1": -10, "ε2": 36}, "interband_ε2": {"0.5 eV": 97, "0.75 eV": 73, "1 eV": 53, "1.25 eV": 45, "1.5 eV": 38, "2 eV": 34, "3 eV": 12, "5 eV": 9.0}, "plasmonic_quality_−ε1/ε2_at_633_nm": 0.28, "colour_CIELAB": {"L*": 86, "a*": 0, "b*": 2, "C*": 2}, "sunlight_absorbed_by_an_opaque_piece_percent": 33, "daylight_through_a_10_nm_film_percent": 15, "width_of_hyperbolic_range_eV": 0.0, "absorption_of_a_small_sphere_in_water_um2_per_um3": {"400 to 700 nm": 12, "700 to 1350 nm": 3.4}, "mean_interband_ε2_from_800_to_2500_nm": 59}, "ground_state": {"method": "r²SCAN", "program": "dft", "energy_above_hull_meV_per_atom": 53, "magnetic_order": "none"}, "notes_on_the_results": {"notes": ["With the transitions between bands, the lowest plasmon lies at 9.77 eV, where the mean ε₁ rises through zero and ε₂, with the free electrons' part, is 1.2.", "The mean ε₂ of the transitions between bands is already over 1 at 0.3 eV, the lowest energy that is looked at, so no onset is given. A clear window, in which it stays under 1 just above the plasmon, is looked for only where the plasmon lies under 5 eV.", "At 633 nm, depending on the polarisation, it reflects 69% across c and 64% along c, a contrast of 6 points by the unrounded values.", "The absorption of a small sphere of it in water has no strong, clear peak between 0.5 and 5 eV, but rises to 60 μm² per μm³ by 5 eV. The sphere's plasmon needs ε₁ near −3.5 and a small ε₂."]}, "run_times": {"this_property": ["r²SCAN single point with independent-particle optics (6 atoms, 676 k-points, 338-point k-mesh for the optics, 106 bands, k·p interpolation between the k-points): 55 s on 4 vCPUs (AMD EPYC)."]}}